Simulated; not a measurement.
{"material": "amorphous SiO₂/largely crystalline HfO₂ with an oxide layer of 75% Ti and 25% Li", "family": "dipole layers between amorphous silica and largely crystalline hafnia", "design": {"dopant": "Li", "codopant": "Ti", "share": 75}, "added_cations_1e14_per_cm2": {"Li": 1.81, "Ti": 5.44}, "method": "Learned potentials made this structure. NEP89 quenched the two films, and PET-MAD relaxed them, and then, with every mass set to 25 u, melted the middle of the stack at 5000 K, held it at 3200 K for 4.5 ps, cooled it to 1400 K in 9 ps and then to 100 K, and relaxed it. r²SCAN at 500 eV (PAW, Γ point, dipole correction) then relaxed it for up to 12 steps, towards 0.12 eV/Å. Atoms tagged 0 stayed where the potentials put them, and those tagged 2 moved as one body. The undoped stacks' and crystalline oxides' values were calculated beforehand in the DFT code, with the same PAW files. A threshold shift is the vacuum step of a blank, which is the same stack with a layer of HfO₂, less this stack's.", "check_against_measurements": "This method missed its check: for six elements, differences between mean shifts were 0.32 V off, where 0.25 was allowed and predicting no change gives 0.44. That supports a large change's direction, and not its size. The other quantities are unchecked. No measured shift was compared for Li. Measured with Ti alone, in other stacks: about +0.25 V for 1 nm of its oxide (Maeng et al., Applied Physics Letters 96, 082905, 2010).", "limits": "There is no silicon channel, gate metal or fixed charge, and the layer was put at the interface by hand. The potentials have no explicit long-range electrostatics. PET-MAD's energies favour large dipoles more than r²SCAN's do, so it probably exaggerates differences between layers. The slab's free faces can set its gap. The melt's height is fixed by an assumed volume for each oxide, which the added thickness mostly repeats.", "note": "This is one small glass. Its step scatters from glass to glass by 0.6 to 1.2 V, depending on the layer, so only the mean of many is a prediction. A state's shares are as the DFT code divides it among the atoms, and another division would give other shares.", "zero_of_the_shifts": "The blank only adds HfO₂ to HfO₂, which should shift nothing, yet its vacuum step lies 0.26 ± 0.05 V from that of the stack with no layer, for an unknown cause. So the zero of these shifts is unsure by about that much, and those from the blank were mostly more negative than the measured ones.", "threshold_shift_of_all_cells_V": {"mean": -0.454, "standard_error": 0.077, "cells": 128, "mean_from_the_stack_with_no_layer": -0.189}, "r2SCAN": {"vacuum_step_hafnia_less_silica_eV": -0.444, "slab_gap_eV": 2.371, "highest_filled_state_shares": {"O": 0.94, "Si": 0.01, "Hf": 0.03, "Ti": 0.01, "Li": 0.01}, "lowest_empty_state_shares": {"O": 0.18, "Si": 0.02, "Hf": 0.0, "Ti": 0.8, "Li": 0.0}, "threshold_shift_V": -1.076, "largest_force_left_eV_per_angstrom": 0.081, "dopants": {"Li": {"effective_coordination_number": 3.19, "oxygen_bond_angstrom": 2.03, "share_of_its_oxygens_on_Si": 0.75, "share_of_its_oxygens_on_Hf": 0.5}, "Ti": {"effective_coordination_number": 4.32, "oxygen_bond_angstrom": 1.874, "share_of_its_oxygens_on_Si": 0.5, "share_of_its_oxygens_on_Hf": 0.46}}, "Si_O_Si_bridges": 38, "oxygens_on_one_Si": 19, "O_O_bonds": 0}, "structure_from_the_learned_potentials": {"cell_angstrom": [10.5, 10.5, 29.0], "elements": "O Si O Si O O O Si O O Si Si O O Si Si O Si O Si O O O O O O Si O O Si Si O Si O O O O O O O O O Si O Si Si Si Si O O O O O O O O Si Si O O O O Si Si O O Si O O O O Si O O Hf O Hf O O O O O O O Hf Hf O Hf O O O O O O O O O O O Hf O Hf O O O Hf Hf O Hf O Hf O O O O Hf O O O O O Hf Hf Hf O Hf O Hf O O O O O Hf Hf O Hf Hf Hf O Hf O Hf O O O O O Ti Ti O O Li O Ti Ti O O O Li O O O Ti Ti", "tags": "100110101110011100010110001110011100100000011001011110001000101100111110121121111111111222122111222222212111222122212121222111112221211222211122111111111111111111111", "positions_angstrom": [[6.019, 2.112, 9.872], [8.084, 5.656, 6.752], [2.458, 1.23, 7.949], [9.407, 3.697, 11.712], [4.436, 6.282, 10.042], [4.621, 7.228, 5.658], [2.235, 2.876, 10.091], [8.967, 0.831, 7.337], [0.945, 6.85, 13.357], [5.98, 8.341, 10.862], [1.963, 3.161, 11.692], [7.81, 8.662, 6.954], [7.625, 8.585, 8.587], [9.777, 8.518, 14.69], [2.094, 6.35, 12.293], [6.66, 9.262, 9.697], [8.011, 5.58, 8.381], [2.859, 3.557, 5.92], [8.404, 7.239, 6.426], [1.593, 0.166, 15.203], [5.014, 1.647, 7.395], [0.279, 1.156, 14.921], [8.181, 2.614, 11.505], [6.356, 9.006, 6.322], [0.539, 3.223, 8.117], [4.599, 8.04, 8.121], [4.646, 1.85, 13.034], [8.056, 6.7, 10.639], [6.358, 4.827, 14.564], [5.016, 5.669, 6.072], [3.93, 6.607, 8.547], [7.494, 7.835, 13.366], [1.244, 7.345, 9.407], [1.756, 7.126, 10.909], [9.648, 1.973, 6.388], [4.716, 5.544, 7.65], [0.057, 0.043, 11.254], [10.43, 6.488, 9.105], [6.643, 5.344, 5.988], [5.637, 10.237, 8.911], [2.336, 6.854, 8.305], [2.965, 3.714, 7.531], [6.07, 1.26, 8.542], [6.609, 4.518, 10.466], [0.813, 7.978, 14.53], [10.417, 3.417, 6.598], [4.815, 8.59, 6.592], [8.228, 8.822, 14.44], [9.85, 0.458, 8.631], [7.491, 10.209, 10.779], [8.91, 3.062, 14.956], [0.334, 2.884, 12.034], [1.575, 9.382, 14.152], [3.967, 4.629, 5.325], [7.546, 1.38, 7.895], [0.984, 8.976, 9.197], [10.201, 2.517, 15.74], [3.644, 0.997, 6.807], [3.87, 9.921, 6.376], [9.304, 4.615, 6.368], [2.088, 4.738, 12.031], [1.226, 3.705, 5.616], [9.004, 5.848, 9.648], [6.653, 3.031, 11.027], [8.76, 9.914, 6.549], [3.258, 1.998, 5.56], [0.108, 10.172, 9.78], [7.441, 1.145, 15.786], [3.105, 2.259, 12.499], [1.272, 7.226, 15.916], [9.588, 4.487, 10.32], [2.073, 2.758, 8.483], [5.296, 5.275, 19.272], [3.165, 9.074, 21.854], [7.926, 10.444, 17.285], [3.469, 5.081, 15.119], [1.412, 7.96, 22.139], [4.905, 7.719, 20.116], [1.466, 9.977, 19.374], [7.388, 9.008, 15.81], [7.664, 4.15, 17.127], [7.963, 5.426, 19.182], [5.211, 2.388, 19.977], [5.122, 2.12, 14.586], [2.737, 0.916, 19.536], [3.433, 6.444, 19.322], [4.36, 10.313, 19.572], [10.163, 0.047, 23.242], [8.412, 4.145, 23.668], [4.91, 4.144, 23.675], [2.652, 5.141, 18.05], [8.414, 1.339, 23.617], [1.415, 9.399, 23.666], [8.48, 7.756, 20.099], [5.038, 7.493, 15.128], [3.74, 7.685, 17.786], [10.162, 9.074, 21.852], [8.411, 9.396, 23.668], [4.912, 6.587, 23.618], [3.164, 5.294, 23.244], [10.16, 1.297, 21.657], [3.165, 0.044, 23.244], [1.41, 6.588, 23.611], [7.175, 1.352, 18.495], [1.408, 1.34, 23.614], [10.093, 2.665, 19.157], [9.92, 6.216, 19.59], [1.325, 7.232, 19.572], [6.663, 0.045, 23.244], [3.165, 3.825, 21.853], [8.411, 2.709, 22.142], [9.731, 6.923, 17.715], [6.659, 3.826, 21.854], [3.164, 1.298, 21.662], [4.913, 9.395, 23.671], [1.924, 5.282, 16.288], [6.657, 6.548, 21.662], [4.989, 10.376, 16.446], [6.66, 9.076, 21.852], [1.386, 2.414, 20.04], [10.162, 6.547, 21.658], [8.411, 7.96, 22.142], [6.661, 5.294, 23.246], [0.774, 8.765, 17.988], [6.696, 6.91, 17.422], [6.934, 3.048, 15.565], [5.487, 2.871, 17.079], [5.314, 8.433, 16.876], [1.415, 4.146, 23.668], [3.164, 6.548, 21.66], [4.916, 1.338, 23.62], [6.639, 9.263, 18.5], [8.414, 6.586, 23.612], [6.48, 3.613, 18.879], [6.689, 7.006, 19.515], [10.164, 3.823, 21.853], [4.912, 7.958, 22.143], [1.414, 2.709, 22.14], [10.164, 5.294, 23.241], [9.594, 9.699, 17.917], [6.121, 0.413, 19.845], [8.482, 6.183, 15.275], [4.912, 2.707, 22.144], [6.661, 1.3, 21.66], [3.504, 6.743, 12.927], [5.976, 6.058, 12.568], [1.547, 9.923, 16.621], [9.87, 1.996, 17.281], [6.673, 9.606, 12.285], [4.186, 1.525, 16.39], [3.052, 1.688, 17.739], [8.317, 2.925, 20.028], [6.126, 0.277, 14.855], [5.274, 0.295, 12.743], [6.154, 6.255, 10.823], [8.225, 5.957, 17.066], [0.814, 3.712, 15.849], [5.636, 2.876, 12.262], [10.498, 4.495, 18.851], [9.888, 0.789, 12.87], [2.901, 1.079, 15.057], [8.868, 4.793, 12.794], [7.964, 10.181, 13.502], [7.663, 5.832, 13.677], [4.679, 6.048, 14.171]]}, "structure_after_r2SCAN": {"cell_angstrom": [10.5, 10.5, 29.0], "elements": "O Si O Si O O O Si O O Si Si O O Si Si O Si O Si O O O O O O Si O O Si Si O Si O O O O O O O O O Si O Si Si Si Si O O O O O O O O Si Si O O O O Si Si O O Si O O O O Si O O Hf O Hf O O O O O O O Hf Hf O Hf O O O O O O O O O O O Hf O Hf O O O Hf Hf O Hf O Hf O O O O Hf O O O O O Hf Hf Hf O Hf O Hf O O O O O Hf Hf O Hf Hf Hf O Hf O Hf O O O O O Ti Ti O O Li O Ti Ti O O O Li O O O Ti Ti", "tags": "100110101110011100010110001110011100100000011001011110001000101100111110121121111111111222122111222222212111222122212121222111112221211222211122111111111111111111111", "positions_angstrom": [[6.014, 2.112, 9.866], [8.084, 5.656, 6.752], [2.458, 1.23, 7.949], [9.384, 3.703, 11.716], [4.425, 6.269, 10.038], [4.621, 7.228, 5.658], [2.217, 2.875, 10.086], [8.967, 0.831, 7.337], [0.877, 6.82, 13.32], [5.955, 8.329, 10.832], [1.936, 3.172, 11.684], [7.81, 8.662, 6.954], [7.625, 8.585, 8.587], [9.685, 8.477, 14.64], [2.061, 6.356, 12.28], [6.654, 9.255, 9.692], [8.011, 5.58, 8.381], [2.859, 3.557, 5.92], [8.404, 7.239, 6.426], [1.489, 0.126, 15.182], [5.014, 1.647, 7.395], [0.18, 1.124, 14.89], [8.167, 2.614, 11.499], [6.356, 9.006, 6.322], [0.539, 3.223, 8.117], [4.599, 8.04, 8.121], [4.603, 1.835, 13.005], [8.052, 6.706, 10.641], [6.273, 4.775, 14.523], [5.016, 5.669, 6.072], [3.93, 6.607, 8.547], [7.411, 7.818, 13.331], [1.242, 7.349, 9.402], [1.75, 7.139, 10.9], [9.648, 1.973, 6.388], [4.716, 5.544, 7.65], [0.056, 0.057, 11.252], [10.43, 6.488, 9.105], [6.643, 5.344, 5.988], [5.637, 10.237, 8.911], [2.336, 6.854, 8.305], [2.965, 3.714, 7.531], [6.07, 1.26, 8.542], [6.605, 4.514, 10.465], [0.721, 7.944, 14.497], [10.417, 3.417, 6.598], [4.815, 8.59, 6.592], [8.133, 8.779, 14.43], [9.85, 0.458, 8.631], [7.476, 10.192, 10.785], [8.8, 3.024, 14.932], [0.315, 2.902, 12.037], [1.489, 9.343, 14.13], [3.967, 4.629, 5.325], [7.546, 1.38, 7.895], [0.984, 8.976, 9.197], [10.095, 2.478, 15.717], [3.644, 0.997, 6.807], [3.87, 9.921, 6.376], [9.304, 4.615, 6.368], [2.078, 4.749, 12.001], [1.226, 3.705, 5.616], [9.001, 5.854, 9.654], [6.64, 3.028, 11.028], [8.76, 9.914, 6.549], [3.258, 1.998, 5.56], [0.112, 10.174, 9.781], [7.336, 1.088, 15.781], [3.073, 2.263, 12.48], [1.146, 7.181, 15.886], [9.576, 4.49, 10.322], [2.073, 2.758, 8.483], [5.103, 5.195, 19.249], [2.948, 8.981, 21.838], [7.758, 10.371, 17.277], [3.38, 5.032, 15.077], [1.196, 7.867, 22.123], [4.702, 7.643, 20.092], [1.314, 9.93, 19.335], [7.28, 8.948, 15.789], [7.516, 4.094, 17.113], [7.781, 5.356, 19.164], [5.016, 2.309, 19.952], [5.048, 2.074, 14.562], [2.571, 0.872, 19.509], [3.238, 6.38, 19.302], [4.174, 10.235, 19.55], [9.947, -0.046, 23.226], [8.195, 4.051, 23.652], [4.694, 4.051, 23.66], [2.477, 5.098, 17.992], [8.198, 1.245, 23.601], [1.198, 9.305, 23.65], [8.271, 7.681, 20.083], [4.965, 7.428, 15.13], [3.548, 7.634, 17.762], [9.946, 8.981, 21.837], [8.195, 9.303, 23.652], [4.696, 6.494, 23.602], [2.948, 5.201, 23.228], [9.943, 1.204, 21.642], [2.948, -0.05, 23.229], [1.193, 6.495, 23.595], [6.995, 1.272, 18.48], [1.192, 1.247, 23.599], [9.907, 2.609, 19.15], [9.731, 6.167, 19.577], [1.134, 7.183, 19.559], [6.446, -0.048, 23.228], [2.949, 3.731, 21.837], [8.194, 2.616, 22.126], [9.543, 6.863, 17.695], [6.442, 3.732, 21.839], [2.948, 1.204, 21.646], [4.697, 9.302, 23.656], [1.811, 5.239, 16.221], [6.441, 6.455, 21.646], [4.872, 10.33, 16.429], [6.444, 8.983, 21.836], [1.191, 2.335, 20.019], [9.946, 6.453, 21.642], [8.195, 7.867, 22.126], [6.445, 5.2, 23.23], [0.624, 8.718, 17.959], [6.508, 6.845, 17.41], [6.83, 2.983, 15.542], [5.354, 2.81, 17.047], [5.13, 8.383, 16.888], [1.199, 4.053, 23.652], [2.947, 6.454, 21.645], [4.7, 1.245, 23.604], [6.451, 9.187, 18.475], [8.198, 6.492, 23.596], [6.31, 3.535, 18.867], [6.484, 6.914, 19.511], [9.947, 3.729, 21.837], [4.696, 7.864, 22.127], [1.198, 2.615, 22.125], [9.947, 5.201, 23.225], [9.446, 9.657, 17.893], [5.93, 0.328, 19.826], [8.36, 6.178, 15.268], [4.695, 2.614, 22.129], [6.445, 1.206, 21.644], [3.457, 6.77, 12.924], [5.911, 6.045, 12.554], [1.402, 9.881, 16.596], [9.761, 1.98, 17.258], [6.624, 9.602, 12.276], [4.056, 1.487, 16.377], [2.907, 1.63, 17.704], [8.114, 2.851, 20.005], [6.011, 0.223, 14.851], [5.206, 0.278, 12.697], [6.14, 6.252, 10.823], [8.041, 5.905, 17.058], [0.71, 3.672, 15.799], [5.618, 2.856, 12.255], [10.309, 4.437, 18.874], [9.887, 0.776, 12.879], [2.8, 1.031, 15.025], [8.844, 4.791, 12.799], [7.88, 10.159, 13.514], [7.592, 5.797, 13.673], [4.605, 6.005, 14.157]]}, "run_times": ["melt and quench of 2 cells with the learned potential PET-MAD, 64 runs (165 atoms): 2,270 to 5,485 s each on 4 vCPUs (AMD EPYC, Intel Xeon).", "r²SCAN relaxation, 128 runs (165 atoms): 124 to 843 s each on 16 vCPUs (AMD EPYC, Intel Xeon).", "HSE06 single point, 4 runs (165 atoms): 485 to 1,230 s each on 16 vCPUs (AMD EPYC, Intel Xeon)."]}